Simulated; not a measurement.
{"formula": "V5Si", "space_group": "Cmmm", "property": "vacancy", "of": {"defect": "V vacancy", "site": ["V", "2a", 0, 0, 0], "charge": 0}, "method": {"name": "r²SCAN supercell, relaxed in a fixed cell", "program": "dft", "known_error": "In 25 pure metals the vacancy's energy was 0.3 eV from the measured one on average and up to 1.1 eV off; no alloy or metallic compound was checked, and of magnetic compounds only two oxides, whose O vacancies were 0.3 and 0.9 eV too high."}, "notes": ["It is in an antiferromagnetic supercell of 96 atoms that repeats every 10.3 Å.", "An element's sites are numbered in the order in which the structure lists them."], "caution": "Some of these results are doubtful; see the notes after them.", "structure": {"cell": {"a": 4.076, "b": 12.319, "c": 3.12}, "sites": [["V", "2a", 0, 0, 0], ["V", "4i", 0, 0.3305, 0], ["V", "4j", 0, 0.1595, 0.5], ["Si", "2c", 0.5, 0, 0.5]], "relaxed_in": "r²SCAN", "starting_structure": "a calculated one from the Alexandria database"}, "values": {"formation_energy_with_its_atom_put_in_its_element_eV": 2.04, "the_same_with_no_atom_moved_eV": 2.27, "element_as": "bcc V (space group Im-3m)", "change_of_net_moment_muB": 1.2}, "ground_state": {"method": "r²SCAN", "program": "dft", "energy_above_hull_meV_per_atom": 69, "magnetic_order": "antiferromagnetic", "kind_of_order_is_decided_in_this_method": false}, "notes_on_the_results": {"notes": ["Of the sites that DFT relaxed, the cheapest is V1.", "Relaxing moves the nearest atoms: 8 V by 0.05 Å inwards on average; 4 Si by 0.02 Å inwards.", "A learned potential (PET-OMat) gave DFT its first guesses, and found no other low minimum by pushing the atoms around this vacancy. Also relaxed: V3, 0.33 eV higher (its largest move is V's 0.17 Å); V2, 1.17 eV higher (its largest move is V's 0.12 Å). That comparison is only on the relaxation's coarser k-points.", "The crystal lies above a mixture that has elemental V, so V's chemical potential in it may be above the element's, which would raise the energy by as much.", "The remaining notes are on the crystal's structure and ground state.", "The magnetic order is undecided, since the lowest states are too close to rank with confidence. Only some starts reach its moments, and DFT often gives such a metal moments that the real one lacks, so this one's may not be real."]}, "run_times": {"this_property": ["The learned potential PET-OMat, relaxations of a supercell with a vacancy (95 atoms, 3 defect positions): 47 s on 16 vCPUs (AMD EPYC).", "r²SCAN relaxation in a fixed cell, 4 runs (16 k-points, spin-polarised): from 76 s (96 atoms, 4 steps) to 3.9 min (95 atoms, 5 steps) on 16 vCPUs (AMD EPYC), summing to 10 min.", "r²SCAN single point, 5 runs (spin-polarised): from 30 s (12 atoms, 1,024 k-points) to 7.5 min (95 atoms, 128 k-points) on 16 vCPUs (AMD EPYC), summing to 15 min.", "r²SCAN single point (12 atoms, 128 k-points, spin-polarised): 17 s on 4 vCPUs (AMD EPYC).", "Together these used 6.8 vCPU-hours.", "Its runs, timed or not, include those on the perfect crystal, but not any shared ones behind its element's energy."]}}